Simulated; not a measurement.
{"formula": "Sr3Au2P4", "space_group": "C2/m", "property": "relaxed structure and formation energy", "method": {"name": "r²SCAN", "program": "dft", "known_error": "On compounds other than oxides and halides in our tests, it missed measured formation enthalpies by 0.06 eV per atom and volumes by 1.6% on average. Its competing phases and elements may have used any of our builds. Put on one zero, their energies agreed within 0.13 meV per atom in nine of ten, but about one magnetic run in fifty ended in another state."}, "notes": ["A learned potential took the relaxation's first steps, and DFT finished it. No distortion of lower symmetry was looked for, except any that an order of spins or orbitals brings, so the crystal may be unstable against one.", "The values with spin–orbit coupling rest on a further run, with no atom moved. All the others leave it out.", "The hull is built from a list of measured and predicted phases of these elements, in the same method. Most of those were relaxed by a learned potential and then loosely by DFT, which in a few left the potential's cell as it was.", "In our tests the cohesive energies of 22 transition metals missed by 0.4 eV per atom on average, and a compound carries its elements' errors in proportion.", "The states at the Fermi level are averaged over about 0.1 eV.", "A label such as Sr1 counts that element's sites, in the structure's order.", "The formation energy is relative to fcc Sr (ferromagnetic in r²SCAN, unlike the real metal; the moments lower that metal by about 8 meV per Sr atom), fcc Au and black P (measured enthalpies usually start from red P or else from white P, which lies higher).", "Our list of phases has no other structure of this formula, so none was compared."], "caution": "Some of these results are doubtful; see the notes after them.", "values": {"formation_energy_eV_per_atom": -0.908, "energy_above_hull_meV_per_atom": 111, "cohesive_energy_eV_per_atom": 3.77, "band_gap_eV": 0.0, "states_at_fermi_level_per_eV_per_atom": 0.35, "unenhanced_sommerfeld_coefficient_mJ_per_K2_per_mol_of_atoms": 0.82, "density_g_per_cm3": 6.37, "volume_Å3_per_atom": 22.6, "magnetic_order": "none", "formation_energy_with_spin_orbit_eV_per_atom": -0.917, "band_gap_with_spin_orbit_eV": 0.0, "states_at_fermi_level_with_spin_orbit_per_eV_per_atom": 0.34, "dimensions_of_bonding": 3, "is_polar": false, "nearest_neighbours_Å": {"P–P": 2.32, "Au–P": 2.45, "Sr–P": 3.03}, "neighbours": {"Sr1": "8 P (2 at 3.14, 2 at 3.24 and 4 at 3.34 Å) and 4 Au at 3.32 Å", "Sr2": "8 P at 3.03 to 3.37 Å and 4 Au (1 at 3.19, 1 at 3.25 and 2 at 3.32 Å)", "Au": "3 P (1 at 2.45 and 2 at 2.52 Å) [AuP₃ trigonal plane]", "P1": "1 P at 2.32 Å, 2 Au at 2.52 Å and 6 Sr at 3.19 to 3.36 Å", "P2": "2 P at 2.40 Å, 1 Au at 2.45 Å and 6 Sr at 3.03 to 3.37 Å"}, "lowest_mixture_of_other_formulas": [{"formula": "SrAuP", "space_group": "P6_3/mmc", "share_of_atoms": 0.667, "formation_energy_eV_per_atom": -1.051, "structure_is_from": "the Materials Project"}, {"formula": "SrP2", "space_group": "P2_1/c", "share_of_atoms": 0.333, "formation_energy_eV_per_atom": -0.955, "structure_is_from": "the Materials Project"}], "energy_above_that_mixture_meV_per_atom": 111}, "structure": {"cell": {"a": 11.207, "b": 4.429, "c": 8.255, "beta": 96.87}, "sites": [["Sr", "2a", 0, 0, 0], ["Sr", "4i", 0.3342, 0, 0.3277], ["Au", "4i", 0.388, 0, 0.7237], ["P", "4i", 0.0597, 0, 0.3944], ["P", "4i", 0.2749, 0, 0.9596]], "relaxed_in": "r²SCAN", "before_relaxation": {"source": "a calculated one from the Alexandria database", "space_group": "C2/m", "cell": {"a": 11.263, "b": 4.451, "c": 8.327, "beta": 97.38}, "sites": [["Sr", "2a", 0, 0, 0], ["Sr", "4i", 0.3355, 0, 0.3294], ["Au", "4i", 0.3854, 0, 0.7254], ["P", "4i", 0.0583, 0, 0.392], ["P", "4i", 0.275, 0, 0.9623]]}}, "notes_on_the_results": {"notes": ["In a separate calculation of its elastic constants at 0 K, a strain lowered the structure's energy, so it came out mechanically unstable. These values are for it undistorted.", "Through its 8 P, Sr1 shares faces with 6 Sr, edges with 6 Sr and 4 Au, and corners with 8 Sr and 2 Au. Through its 8 P, Sr2 shares faces with 6 Sr, edges with 6 Sr and 4 Au, and corners with 8 Sr and 5 Au. Through its 3 P, Au shares edges with 6 Sr, and corners with 6 Sr and 2 Au (Au–P–Au 123°).", "No moments survive from a start with parallel spins."]}, "run_times": {"relaxation_and_ground_state": ["The learned potential PET-MAD, first guess at the structure, which DFT may not use (9 atoms): 17 s on 4 vCPUs (AMD EPYC).", "r²SCAN single point, 2 runs (9 atoms): 10 s (192 k-points, light settings) and 13 s (48 k-points, spin-polarised) on 4 vCPUs (Intel Xeon).", "r²SCAN single point, 2 runs (9 atoms): 7 s (192 k-points, spin-polarised, light settings) and 8 s (450 k-points) on 16 vCPUs (AMD EPYC).", "r²SCAN relaxation, 2 runs (9 atoms): 12 s (200 k-points, 7 steps) and 17 s (450 k-points, 6 steps) on 16 vCPUs (AMD EPYC).", "r²SCAN single point with band energies (9 atoms, 225 k-points, bands at 324 k-points): 17 s on 16 vCPUs (AMD EPYC).", "r²SCAN single point with density of states (9 atoms, 108 k-points, 864-point k-mesh for the density of states): 8 s on 16 vCPUs (AMD EPYC).", "r²SCAN+SOC single point with density of states (9 atoms, 108 k-points, 864-point k-mesh for the density of states): 29 s on 16 vCPUs (AMD EPYC).", "Together these used 29 vCPU-minutes."]}}